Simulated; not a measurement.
{"formula": "MnRhZn6", "space_group": "P-6m2", "property": "plasma frequency and Fermi velocity", "method": {"name": "r²SCAN", "program": "The DFT code and BoltzTraP2 26.3.1", "known_error": "In our tests on 28 metals, its plasma frequencies missed the measured ones by 13% in the median and were mostly too high, most of all in the magnets Fe and FeSn, at 1.7 and 2.6 times the measured."}, "notes": ["BoltzTraP2 interpolated the bands from 363 irreducible k-points. The sums over the Fermi surface are at 300 K, without spin–orbit coupling. The plasma frequency is Drude's, unscreened. All electrons are taken to have one mean free path λ, which isn't calculated. Correlations that make electrons heavier are left out.", "These are the figures of the magnetic order that is given, and can change much with that order.", "The remaining notes are on the crystal's structure and ground state.", "r²SCAN can give a metal moments that are too large, or that the real one lacks, and can choose the wrong order."], "structure": {"cell": {"a": 5.395, "c": 4.331}, "sites": [["Mn", "1a", 0, 0, 0], ["Rh", "1d", "1/3", "2/3", 0.5], ["Zn", "3j", 0.5004, 0.4996, 0], ["Zn", "3k", 0.8345, 0.1655, 0.5]], "relaxed_in": "r²SCAN", "starting_structure": "a calculated one from the Alexandria database"}, "values": {"plasma_frequency_eV": 4.82, "rms_fermi_velocity_1e5_m_per_s": 6.28, "resistivity_times_mean_free_path_1e-16_ohm_m2": 15.4, "lowest_plasma_frequency_eV": 4.35, "highest_plasma_frequency_eV": 5.66, "resistivity_times_mean_free_path_along_best_axis_1e-16_ohm_m2": 11.9, "resistivity_times_mean_free_path_along_worst_axis_1e-16_ohm_m2": 18.1, "spin_polarisation_of_current_percent": 70}, "ground_state": {"method": "r²SCAN", "program": "dft", "energy_above_hull_meV_per_atom": 27, "magnetic_order": "ferromagnetic"}, "notes_on_the_results": {"notes": ["The plasma frequency is 4.35 eV in the ab plane and 5.66 along c, with a root mean square of 4.82.", "The resistivity times λ is 18.1 × 10⁻¹⁶ Ω m² in the ab plane and 11.9 along c, with a harmonic mean of 15.4.", "The mean plasma frequency is 4.44 eV for the majority spin and 1.88 eV for the minority spin, which add in squares. In these sums the two spins have 0.17 and 0.14 states per eV and atom, with root-mean-square velocities of 7.89 and 3.60 × 10⁵ m/s. With one relaxation time, the current's spin polarisation is 70%, in favour of the majority spin."]}, "run_times": {"this_property": ["r²SCAN single point with band energies, 5 runs (8 atoms, 972 k-points, spin-polarised): from 15 s (bands at 320 k-points) to 33 s (bands at 72 k-points) on 16 vCPUs, summing to 2.0 min.", "BoltzTraP2, band interpolation and Boltzmann transport, 3 runs (8 atoms, 8 bands): from 12 s (152 irreducible k-points) to 20 s (72 irreducible k-points) on 4 vCPUs, summing to 47 s.", "Together these used 35 vCPU-minutes."]}}